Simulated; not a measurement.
{"material": "Hf0.5Zr0.5O2 with Sn on 6.25% of the cation sites and uncompensated vacancies on 1.56% of the O sites, stress-free", "series": ["Hf0.5Zr0.5O2 with 2 Sn on cation sites and n uncompensated anion vacancies, in a cell of 32 formula units, stress-free: the number n changes", "Hf0.5Zr0.5O2 with 2 X on cation sites and 1 uncompensated anion vacancy, in a cell of 32 formula units, stress-free: the element X changes", "Fluorite oxides with 2 Sn on cation sites and 1 uncompensated anion vacancy, in a cell of 32 formula units, stress-free: the host changes"], "method": "Plane-wave PAW DFT in our DFT code, with static nuclei, in a neutral periodic cell of 32 formula units, Hf15Zr15Sn2O63. Structures were searched with the learned potential PET-MAD, which also proposed the steps, and relaxed on r²SCAN+rVV10's forces at the k-point (¼, ¼, ¼). Values in r²SCAN, PBEsol and LDA are each relaxed again in that functional, on its own lattice, and HSE06's are single points on the r²SCAN+rVV10 structures. Energies, gaps and charges are taken on four k-points that include Γ, after a search for lower electronic states, which also tries spin in the main method, and in the others if the gap is narrow. A gap is between the last filled and the first empty level there, a defect's included. The smooth cutoff is centred at 570 eV, or 510 eV in HSE06. The cell's edges are free and its angles held, but for the monoclinic phase's own. The polar phase's long axis is a, its polar and spacer layers alternate along b, and its polar axis is c. Space groups are those of the pure oxides. Each phase was tested for a plateau by relaxing its atoms further, towards 0.001 eV/Å, and then its cell if they moved, and any fall of over 0.5 meV per formula unit was kept. The cations are in one fixed quasi-random arrangement. Coordinations are Hoppe's effective ones, with their weighted bond lengths. Uncompensated vacancies were put in one at a time, and r²SCAN+rVV10 tried each on every distinct site of each stress-free phase. The search for the tetragonal phase leans against forms in which Hf and Zr lose their eighth bond, and of two searches for a sevenfold phase, one that keeps it whole is preferred to one that half collapses. Two cells' levels are lined up by the mean electrostatic potential at their O atoms. There is no vibrational, surface or interface energy.", "known_errors": ["The checks against measurements give mean differences, for r²SCAN+rVV10 unless another method is named. Our marks were set beforehand. A value's is in brackets, and changes between compositions or stresses have to be within 50% of their size, with 80% going the right way.", "The polar phase's lattice constants, against measured ones of HfO2 with Ce, Y or Zr and of ZrO2: 0.6% off on 16 values (mark 1%). This met our marks.", "The HSE06 gap, against a film of Hf0.5Zr0.5O2: 6% too high on 1 value (mark 10%). This met our marks.", "The tetragonal phase's energy over the monoclinic's at 0 K, against the heats of that change in hot HfO2 and ZrO2: 28% too high on 2 values (mark 30%); the change is 98% off. This missed our marks.", "Whether the dopants with which one lab found a high remanent polarisation (Y, La, Sr, Ba, Nd, Sm and Er) favour polar over monoclinic HfO2, at 6.25%, more than those with a low one (Al, Ga, In, Mg, Co and Ni): 42 of 42 pairs go the right way. This met our marks. The order within either group wasn't tested.", "Which way HfO2's phases move with more Y, Sr, Ba, Mg or Ce, against experiment: 5 of 6 go the right way. This met our marks. The wrong one is Mg's.", "Other dopants weren't checked, nor the effects of vacancies or strain.", "VASP's r²SCAN+rVV10 differs by 6% on 23 energies (of 36 meV per formula unit on average).", "In undoped crystals, on 33 energies (of 47 meV per formula unit on average), the differences from the RPA are 6% for r²SCAN+rVV10, 33% for r²SCAN, 13% for PBEsol, 35% for LDA and 50% for HSE06.", "A doped cell's stress-free phases are searched twice, the second time harder. So a lower form may remain.", "Another quasi-random arrangement of the dopants changed 84 energies between phases by 24% on average, and 28 meV per formula unit at most."], "doubts": ["Some of these results are doubtful; see the notes after them."], "energy_over_the_polar_phase_meV_per_formula_unit": {"monoclinic (P2₁/c)": {"r²SCAN+rVV10": -25.0, "r²SCAN": -40.2, "PBEsol": -41.4, "LDA": -29.9, "HSE06": -50.2, "methods_agree_on_the_sign": "yes"}, "antipolar orthorhombic (Pbca)": {"r²SCAN+rVV10": -10.2, "r²SCAN": -5.8, "PBEsol": -8.1, "LDA": -10.5, "HSE06": -3.2, "methods_agree_on_the_sign": "yes"}, "tetragonal (P4₂/nmc)": {"r²SCAN+rVV10": 38.0, "r²SCAN": 38.6, "PBEsol": 35.9, "LDA": 27.6, "HSE06": 35.6, "methods_agree_on_the_sign": "yes"}, "non-polar orthorhombic (Pbcn)": {"r²SCAN+rVV10": 74.2, "r²SCAN": 35.9, "PBEsol": 74.4, "HSE06": 12.0, "methods_agree_on_the_sign": "yes among these, but there is no value in LDA"}}, "lowest_of_these": {"r²SCAN+rVV10": "monoclinic", "r²SCAN": "monoclinic", "PBEsol": "monoclinic", "LDA": "monoclinic", "HSE06": "monoclinic"}, "changes": {"from": "Hf0.5Zr0.5O2 with Sn on 6.25% of the cation sites, stress-free", "the monoclinic (P2₁/c) phase's energy over the polar phase's, in meV per formula unit": {"r²SCAN+rVV10": 9.3, "r²SCAN": 10.7, "PBEsol": 9.7, "LDA": 9.0, "HSE06": 11.0, "methods_agree_on_the_sign": "yes"}, "the antipolar orthorhombic (Pbca) phase's energy over the polar phase's, in meV per formula unit": {"r²SCAN+rVV10": 5.2, "r²SCAN": 4.9, "PBEsol": 4.5, "LDA": 4.5, "HSE06": 4.6, "methods_agree_on_the_sign": "yes"}, "the tetragonal (P4₂/nmc) phase's energy over the polar phase's, in meV per formula unit": {"r²SCAN+rVV10": -12.3, "PBEsol": -10.6, "LDA": -9.5, "HSE06": -12.8, "methods_agree_on_the_sign": "yes", "note": "The other case's record lists a doubt on this."}, "the non-polar orthorhombic (Pbcn) phase's energy over the polar phase's, in meV per formula unit": {"r²SCAN+rVV10": 12.0, "r²SCAN": 13.9, "PBEsol": 12.2, "HSE06": 17.6, "methods_agree_on_the_sign": "yes among these, but there is no value in LDA", "note": "The other case's record lists a doubt on this."}, "the polar phase's gap, in eV": {"r²SCAN+rVV10": -1.35, "r²SCAN": -1.32, "PBEsol": -1.14, "LDA": -1.2, "HSE06": -1.76, "methods_agree_on_the_sign": "yes"}, "the polar phase's last filled and first empty levels, in eV": {"HSE06": [1.63, -0.13]}}, "phases": {"polar orthorhombic (Pca2₁)": {"search": "The last vacancy had 64 distinct sites, and r²SCAN+rVV10 refined 6.", "r²SCAN+rVV10": {"a_b_c_A": [5.264, 5.029, 5.073], "volume_per_cation_site_A3": 33.57, "by_element": {"Sn": {"coordination": 6.0, "bond_A": 2.202, "bader_charge_e": 2.03}, "Hf": {"coordination": 6.7, "bond_A": 2.128, "bader_charge_e": 2.73}, "Zr": {"coordination": 6.7, "bond_A": 2.143, "bader_charge_e": 2.69}, "O": {"coordination": 3.4, "bond_A": 2.136, "bader_charge_e": -1.35}}, "mean_anion_shifts_from_fluorite_A": {"tetragonal_along_a": 0.356, "polar_along_c": 0.277, "antipolar_along_c": 0.283}, "rms_shift_from_the_pure_phase_A": 0.08}, "r²SCAN": {"a_b_c_A": [5.282, 5.042, 5.088]}, "PBEsol": {"a_b_c_A": [5.256, 5.026, 5.068]}, "LDA": {"a_b_c_A": [5.209, 4.988, 5.025]}, "gap_eV": {"r²SCAN+rVV10": 2.96, "r²SCAN": 2.98, "PBEsol": 2.5, "LDA": 2.49, "HSE06": 3.65}, "lowest_sites_found": [{"what": "anion vacancy", "bonded_sites": ["Hf", "Sn", "Zr"], "nearest_dopant_A": 2.0}]}, "monoclinic (P2₁/c)": {"search": "The last vacancy had 64 distinct sites, and r²SCAN+rVV10 refined 6.", "r²SCAN+rVV10": {"a_b_c_A": [5.276, 5.095, 5.209], "angles_deg": [90.0, 90.0, 98.7], "volume_per_cation_site_A3": 34.6, "by_element": {"Sn": {"coordination": 5.5, "bond_A": 2.174, "bader_charge_e": 2.04}, "Hf": {"coordination": 6.7, "bond_A": 2.127, "bader_charge_e": 2.72}, "Zr": {"coordination": 6.6, "bond_A": 2.136, "bader_charge_e": 2.68}, "O": {"coordination": 3.4, "bond_A": 2.133, "bader_charge_e": -1.35}}}, "r²SCAN": {"a_b_c_A": [5.317, 5.122, 5.205], "angles_deg": [90.0, 90.0, 99.0]}, "PBEsol": {"a_b_c_A": [5.286, 5.101, 5.2], "angles_deg": [90.0, 90.0, 99.2]}, "LDA": {"a_b_c_A": [5.227, 5.053, 5.168], "angles_deg": [90.0, 90.0, 99.1]}, "gap_eV": {"r²SCAN+rVV10": 2.85, "r²SCAN": 2.82, "PBEsol": 2.38, "LDA": 2.37, "HSE06": 3.56}, "last_filled_and_first_empty_levels'_shifts_from_the_polar_phase_eV": {"HSE06": [0.07, -0.02]}, "lowest_sites_found": [{"what": "anion vacancy", "bonded_sites": ["Hf", "Sn", "Zr"], "nearest_dopant_A": 2.1}]}, "antipolar orthorhombic (Pbca)": {"search": "The last vacancy had 64 distinct sites, and r²SCAN+rVV10 refined 6.", "r²SCAN+rVV10": {"a_b_c_A": [5.245, 5.002, 5.076], "volume_per_cation_site_A3": 33.29, "by_element": {"Sn": {"coordination": 6.2, "bond_A": 2.218, "bader_charge_e": 2.04}, "Hf": {"coordination": 6.8, "bond_A": 2.132, "bader_charge_e": 2.73}, "Zr": {"coordination": 6.7, "bond_A": 2.145, "bader_charge_e": 2.69}, "O": {"coordination": 3.4, "bond_A": 2.139, "bader_charge_e": -1.35}}}, "r²SCAN": {"a_b_c_A": [5.255, 5.018, 5.092]}, "PBEsol": {"a_b_c_A": [5.24, 4.999, 5.072]}, "LDA": {"a_b_c_A": [5.2, 4.959, 5.028]}, "gap_eV": {"r²SCAN+rVV10": 2.84, "r²SCAN": 2.83, "PBEsol": 2.4, "LDA": 2.41, "HSE06": 3.52}, "last_filled_and_first_empty_levels'_shifts_from_the_polar_phase_eV": {"HSE06": [0.04, -0.08]}, "lowest_sites_found": [{"what": "anion vacancy", "bonded_sites": ["Hf", "Sn", "Zr"], "nearest_dopant_A": 2.0}]}, "tetragonal (P4₂/nmc)": {"search": "The last vacancy had 64 distinct sites, and r²SCAN+rVV10 refined 6.", "r²SCAN+rVV10": {"a_b_c_A": [5.209, 5.07, 5.069], "volume_per_cation_site_A3": 33.47, "by_element": {"Sn": {"coordination": 4.8, "bond_A": 2.115, "bader_charge_e": 2.02}, "Hf": {"coordination": 6.4, "bond_A": 2.128, "bader_charge_e": 2.73}, "Zr": {"coordination": 6.5, "bond_A": 2.146, "bader_charge_e": 2.69}, "O": {"coordination": 3.2, "bond_A": 2.136, "bader_charge_e": -1.36}}, "rms_shift_from_the_pure_phase_A": 0.17, "share_of_Hf_and_Zr_with_eight_bonds_of_those_that_vacancies_allow": 0.95}, "r²SCAN": {"a_b_c_A": [5.237, 5.083, 5.082]}, "PBEsol": {"a_b_c_A": [5.196, 5.066, 5.066]}, "LDA": {"a_b_c_A": [5.124, 5.023, 5.024]}, "gap_eV": {"r²SCAN+rVV10": 3.22, "r²SCAN": 3.27, "PBEsol": 2.78, "LDA": 2.63, "HSE06": 3.99}, "last_filled_and_first_empty_levels'_shifts_from_the_polar_phase_eV": {"HSE06": [-0.02, 0.31]}, "lowest_sites_found": [{"what": "anion vacancy", "bonded_sites": ["Hf", "Sn", "Zr", "Zr"], "nearest_dopant_A": 2.1}]}, "non-polar orthorhombic (Pbcn)": {"search": "The last vacancy had 64 distinct sites, and r²SCAN+rVV10 refined 6.", "r²SCAN+rVV10": {"a_b_c_A": [5.662, 4.957, 5.191], "volume_per_cation_site_A3": 36.42, "by_element": {"Sn": {"coordination": 5.1, "bond_A": 2.131, "bader_charge_e": 2.04}, "Hf": {"coordination": 5.8, "bond_A": 2.077, "bader_charge_e": 2.73}, "Zr": {"coordination": 5.7, "bond_A": 2.093, "bader_charge_e": 2.7}, "O": {"coordination": 2.9, "bond_A": 2.086, "bader_charge_e": -1.36}}}, "r²SCAN": {"a_b_c_A": [5.721, 4.944, 5.224]}, "PBEsol": {"a_b_c_A": [5.682, 4.946, 5.195]}, "gap_eV": {"r²SCAN+rVV10": 3.47, "r²SCAN": 3.31, "PBEsol": 2.92, "HSE06": 4.17}, "last_filled_and_first_empty_levels'_shifts_from_the_polar_phase_eV": {"HSE06": [-0.35, 0.18]}, "lowest_sites_found": [{"what": "anion vacancy", "bonded_sites": ["Hf", "Sn", "Zr"], "nearest_dopant_A": 2.0}]}}, "r²SCAN+rVV10_structure_of_the_polar_phase": {"cell_A": [[10.527, 0.0, 0.0], [0.0, 10.059, 0.0], [0.0, 0.0, 10.146]], "fractional_positions": {"Sn": "0.0076 0.9827 0.0002; 0.2320 0.5070 0.2559", "Hf": "0.0186 0.0114 0.4980; 0.9833 0.2412 0.7507; 0.0153 0.5050 0.5009; 0.9843 0.7393 0.2559; 0.2677 0.2404 0.4995; 0.2682 0.7434 0.4998; 0.4835 0.2441 0.2503; 0.4839 0.2434 0.7500; 0.5136 0.5081 0.9999; 0.5174 0.5080 0.5012; 0.4844 0.7413 0.2506; 0.7346 0.0136 0.7481; 0.7647 0.2439 0.9987; 0.7686 0.2415 0.4984; 0.7554 0.7423 0.0096", "Zr": "0.9864 0.2383 0.2447; 0.0168 0.5139 0.0005; 0.9891 0.7412 0.7389; 0.2349 0.0092 0.2489; 0.2338 0.0114 0.7507; 0.2605 0.2412 0.9986; 0.2351 0.5081 0.7487; 0.2696 0.7413 0.0006; 0.5150 0.0115 0.9999; 0.5172 0.0108 0.4987; 0.4857 0.7428 0.7488; 0.7356 0.0127 0.2462; 0.7351 0.5062 0.2524; 0.7368 0.5101 0.7533; 0.7654 0.7446 0.5016", "O": "0.1316 0.1395 0.1228; 0.1192 0.1470 0.3744; 0.1332 0.1476 0.6229; 0.1138 0.1475 0.8733; 0.0682 0.4112 0.1795; 0.1838 0.4098 0.4345; 0.0655 0.4126 0.6805; 0.1837 0.4144 0.9299; 0.1367 0.6460 0.1284; 0.1172 0.6426 0.3770; 0.1347 0.6466 0.6236; 0.1140 0.6523 0.8760; 0.0682 0.9072 0.1954; 0.1868 0.9129 0.4360; 0.0662 0.9140 0.6805; 0.1953 0.9111 0.9318; 0.3841 0.1100 0.1246; 0.3687 0.1067 0.3747; 0.3849 0.1080 0.6248; 0.3656 0.1094 0.8743; 0.3160 0.3422 0.1830; 0.4345 0.3408 0.4314; 0.3167 0.3408 0.6792; 0.4326 0.3423 0.9284; 0.3886 0.6079 0.1241; 0.3650 0.6050 0.3718; 0.3850 0.6068 0.6220; 0.3667 0.6063 0.8736; 0.3210 0.8417 0.1817; 0.4358 0.8385 0.4311; 0.3169 0.8405 0.6800; 0.4404 0.8405 0.9303; 0.6321 0.1487 0.1238; 0.6186 0.1475 0.3734; 0.6345 0.1487 0.6241; 0.6122 0.1454 0.8743; 0.5667 0.4107 0.1799; 0.6831 0.4098 0.4312; 0.5670 0.4132 0.6826; 0.6840 0.4146 0.9319; 0.6332 0.6445 0.1284; 0.6149 0.6451 0.3774; 0.6363 0.6447 0.6277; 0.6145 0.6462 0.8793; 0.5701 0.9089 0.1783; 0.6859 0.9130 0.4306; 0.5682 0.9125 0.6804; 0.6950 0.9141 0.9313; 0.8808 0.1081 0.1194; 0.8700 0.1049 0.3726; 0.8848 0.1067 0.6211; 0.8538 0.1258 0.8636; 0.8186 0.3414 0.1782; 0.9332 0.3408 0.4272; 0.8170 0.3448 0.6739; 0.9295 0.3533 0.9240; 0.8834 0.6087 0.1261; 0.8663 0.6062 0.3778; 0.8859 0.6056 0.6259; 0.8667 0.6354 0.8783; 0.8189 0.8406 0.1816; 0.9370 0.8382 0.4363; 0.8197 0.8436 0.6846"}}, "notes_on_the_results": {"doubts": ["In LDA, the Pbcn phase relaxed to a structure nearer to the polar phase. It ended 0.08 Å rms from the pure polar phase, with 0 atoms over 0.7 Å from its sites, and 6% of the way to the antipolar phase."]}, "run_times": ["one phase's search with PET-MAD, and its r²SCAN+rVV10 relaxations in our DFT code, 10 runs (96 atoms): 169 to 606 s each on 8 vCPUs (AMD EPYC, Intel Xeon).", "r²SCAN+rVV10 single points in our DFT code with a vacancy on each distinct site, and relaxations with steps from PET-MAD, 5 runs (95 atoms): 1,741 to 3,332 s each on 8 vCPUs (AMD EPYC, Intel Xeon).", "tighter r²SCAN+rVV10 relaxations of the phases in our DFT code, 5 runs (95 atoms): 64 to 234 s each on 8 vCPUs (AMD EPYC, Intel Xeon).", "r²SCAN+rVV10 single points in our DFT code, with a search for lower electronic states and Bader charges (95 atoms): 2,046 s on 8 vCPUs (AMD EPYC).", "the phases, bands and saddle relaxed again in r²SCAN, in our DFT code, with steps from PET-MAD (95 atoms): 1,810 s on 8 vCPUs (AMD EPYC).", "tighter r²SCAN relaxations of the phases in our DFT code (95 atoms): 258 s on 8 vCPUs (AMD EPYC).", "r²SCAN single points in our DFT code, with a search for lower electronic states (95 atoms): 678 s on 8 vCPUs (AMD EPYC).", "the phases, bands and saddle relaxed again in PBEsol, in our DFT code, with steps from PET-MAD (95 atoms): 2,140 s on 8 vCPUs (AMD EPYC).", "tighter PBEsol relaxations of the phases in our DFT code (95 atoms): 201 s on 8 vCPUs (AMD EPYC).", "PBEsol single points in our DFT code, with a search for lower electronic states (95 atoms): 286 s on 8 vCPUs (AMD EPYC).", "the phases, bands and saddle relaxed again in LDA, in our DFT code, with steps from PET-MAD (95 atoms): 2,257 s on 8 vCPUs (AMD EPYC).", "tighter LDA relaxations of the phases in our DFT code (95 atoms): 115 s on 8 vCPUs (AMD EPYC).", "LDA single points in our DFT code, with a search for lower electronic states (95 atoms): 243 s on 8 vCPUs (AMD EPYC).", "HSE06 single points in our DFT code, with a search for lower electronic states, 2 runs (95 atoms): 73 to 77 s each on one H100.", "r²SCAN+rVV10 single points in our DFT code, with a search for lower electronic states (95 atoms): 199 s on 16 vCPUs (AMD EPYC 9755)."]}